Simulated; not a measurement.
{"material": "amorphous Si₄₃Te₃₂S₂₅", "family": "selector and phase-change alloys", "design": {"base": "Si", "second": "S", "second_percent": 25, "third": "Te", "third_percent": 32, "fourth": null, "fourth_percent": 0}, "nominal_atomic_percent": {"S": 25.0, "Si": 43.0, "Te": 32.0}, "method": "One cell of this glass, which learned potentials quenched from the melt and DFT then relaxed. One cell's values scatter about the glass's. The melts were cooled under a load, which was chosen to bring six trial glasses near their measured densities. So fast a quench leaves more disorder than a real glass has, and the composition may really crystallise or unmix. VASP then calculated the cells in r²SCAN+rVV10 at one k-point, without spin. A cell counts as relaxed if no force is over 0.15 eV/Å. A learned potential proposes how the ions follow a strain or a field, and directions in which it slides are pinned. That can leave one cell's modulus a fifth too high. The moduli are Voigt's averages, an upper bound. Neighbours are counted within 0.4 Å of the sum of their covalent radii but not across four-membered rings, and their means are over the atoms. The mean bond length averages each kind of bond's median. The formation energy is from the elements' crystals and molecules, whose runs had their own cutoff and k-meshes, with no correction. The electrons' responses are plain r²SCAN's. The spectrum is of independent electrons on a finer mesh, with the empty bands raised by HSE06's shift. Tauc's line is fitted where α is 100,000 to 400,000 per cm. The index is at 1550 nm, from that spectrum alone. The index leaves out the defects' absorption, below the Tauc gap or under 0.25 eV in r²SCAN. A nearly gapless cell's index can be a fifth from the others'.", "check_against_measurements": {"summary": "Against measurements on chalcogenide films and glasses, this method's mean error, and its root-mean-square error in a change, were: density 3% low and 4% (32 cases, and 1 with no value); Young's modulus 14% low and 20% (32 cases); index 7% high and 11% (18 cases); dielectric constant κ 4% high and 24% (8 cases, and 2 with no value); Tauc gap 22% low and 29% (27 cases). Over amorphous materials of all sorts, they were 1% high and 2% for 50 bond lengths, and 1% high and 13% for 53 coordination numbers. Between like materials the Tauc gap did no better than predicting no change. There were too few cases to judge dielectric constant κ. No formation energy or thermal conductivity was compared.", "properties": {"density": {"bar": "met", "least_change_taken_as_resolved": "10%"}, "Young's modulus": {"bar": "missed, with an error in a change of 20%, against a bar of 13% and 44% for predicting no change", "least_change_taken_as_resolved": "22%"}, "refractive index": {"bar": "missed, with an error in a change of 11%, against a bar of 3.5% and 22% for predicting no change", "least_change_taken_as_resolved": "13%"}, "mean bond length": {"bar": "missed, with an error in a change of 2.7% among films, against a bar of 2% and 22% for predicting no change", "least_change_taken_as_resolved": "4%"}, "mean coordination number": {"bar": "missed, with an error in a change of 13% (15% among films), against a bar of 10% and 69% for predicting no change", "least_change_taken_as_resolved": "17%"}}, "failed": {"Tauc gap, between like materials": "an error in a change of 29%, against a bar of 9% and 24% for predicting no change"}}, "atoms_in_the_cell": {"S": 25, "Si": 43, "Te": 32}, "density_g_per_cm3": 3.295, "youngs_modulus_gpa": 26.43, "mean_coordination": 2.86, "mean_bond_length_angstrom": 2.366, "formation_energy_ev_per_atom": -0.184, "static_dielectric_constant": 8.929, "refractive_index": 2.597, "tauc_gap_ev": 1.644, "bulk_modulus_gpa": 19.97, "shear_modulus_gpa": 10.329, "electronic_dielectric_constant": 6.559, "hse06_gap_between_levels_at_gamma_ev": 1.291, "failures": [], "structure_from_the_learned_potential": {"cubic_cell_side_angstrom": 14.529, "positions_angstrom": {"S": [[4.009, 7.698, 10.488], [11.698, 5.474, 2.918], [1.867, 12.099, 13.971], [9.227, 8.905, 3.435], [7.148, 2.238, 8.107], [8.559, 5.261, 9.452], [5.563, 5.113, 8.994], [7.485, 13.411, 10.427], [4.104, 1.637, 9.149], [7.113, 0.154, 0.522], [4.071, 12.842, 9.368], [10.918, 13.364, 9.18], [1.749, 8.547, 7.763], [10.351, 2.239, 9.133], [13.048, 9.064, 11.552], [4.617, 6.292, 2.019], [2.516, 4.494, 10.549], [6.549, 10.303, 9.053], [6.162, 2.647, 11.513], [10.161, 6.837, 11.685], [1.068, 5.278, 6.773], [5.224, 12.252, 12.781], [3.428, 12.499, 5.257], [9.549, 7.59, 0.334], [12.135, 9.251, 1.205]], "Si": [[4.77, 1.027, 11.252], [9.965, 9.36, 1.479], [5.414, 13.334, 10.923], [10.529, 3.007, 12.95], [9.005, 3.035, 1.521], [2.468, 3.642, 6.836], [4.029, 6.6, 5.525], [5.782, 3.079, 9.469], [2.611, 6.668, 7.376], [9.811, 11.647, 8.433], [4.076, 13.458, 1.759], [8.109, 12.346, 2.792], [2.935, 9.316, 9.45], [11.688, 7.455, 0.085], [0.175, 1.881, 9.334], [2.305, 2.963, 9.082], [4.534, 10.872, 8.545], [12.028, 9.108, 9.659], [8.874, 3.533, 8.263], [12.672, 5.497, 0.986], [8.301, 10.624, 4.431], [9.176, 0.753, 0.957], [12.966, 12.977, 8.655], [6.099, 9.883, 4.957], [10.68, 2.751, 5.055], [11.212, 3.497, 10.681], [3.497, 4.666, 1.193], [4.996, 11.481, 6.297], [7.56, 12.166, 8.676], [3.335, 11.75, 3.243], [0.492, 5.79, 1.362], [12.397, 3.379, 14.365], [3.623, 5.953, 9.387], [14.134, 1.546, 7.031], [12.155, 7.292, 12.312], [10.898, 3.492, 2.872], [3.7, 13.206, 13.949], [13.534, 3.304, 10.918], [9.856, 13.926, 2.822], [2.972, 6.687, 3.372], [10.617, 5.664, 9.971], [0.85, 12.956, 1.151], [6.333, 13.94, 2.379]], "Te": [[12.475, 1.848, 1.852], [10.295, 10.739, 6.087], [14.102, 2.099, 13.053], [8.654, 11.305, 0.523], [13.049, 13.034, 0.255], [11.893, 6.997, 8.237], [10.075, 0.523, 13.129], [0.147, 14.014, 10.28], [1.026, 8.014, 2.457], [4.595, 4.132, 5.578], [1.824, 1.471, 5.84], [6.333, 7.551, 5.894], [11.97, 12.513, 2.757], [13.382, 10.554, 8.1], [9.061, 4.465, 5.933], [13.543, 13.743, 6.352], [8.657, 4.367, 13.95], [5.013, 2.776, 0.608], [10.072, 0.334, 5.216], [12.789, 3.518, 6.217], [3.063, 1.047, 13.037], [6.333, 1.153, 4.24], [1.765, 4.295, 3.118], [9.734, 9.888, 10.213], [0.847, 11.452, 3.146], [1.971, 5.341, 13.881], [2.07, 0.52, 1.962], [6.778, 13.257, 6.532], [1.69, 10.516, 11.08], [4.72, 9.678, 2.825], [6.778, 3.517, 2.753], [14.038, 5.818, 11.38]]}}, "structure_relaxed_by_dft": {"cubic_cell_side_angstrom": 14.534, "positions_angstrom": {"S": [[4.05, 7.603, 10.505], [11.885, 5.496, 2.878], [1.711, 12.091, 13.923], [9.208, 8.937, 3.44], [7.247, 2.205, 8.036], [8.59, 5.259, 9.492], [5.571, 4.965, 8.871], [7.497, 13.24, 10.558], [4.158, 1.516, 9.146], [7.069, 0.239, 0.54], [4.087, 12.717, 9.436], [10.887, 13.321, 9.276], [1.743, 8.436, 7.847], [10.443, 2.267, 9.116], [13.067, 9.122, 11.562], [4.673, 6.48, 2.106], [2.566, 4.398, 10.526], [6.582, 10.176, 9.143], [6.215, 2.539, 11.466], [10.237, 6.866, 11.687], [1.108, 5.194, 6.751], [5.152, 12.169, 12.852], [3.175, 12.161, 5.507], [9.59, 7.57, 0.351], [12.132, 9.286, 1.217]], "Si": [[4.775, 0.945, 11.286], [9.963, 9.36, 1.477], [5.412, 13.235, 11.001], [10.622, 3.022, 12.916], [9.047, 3.184, 1.47], [2.506, 3.548, 6.766], [4.051, 6.585, 5.552], [5.843, 2.951, 9.424], [2.642, 6.584, 7.406], [9.765, 11.655, 8.444], [4.027, 13.425, 1.776], [8.043, 12.398, 2.745], [2.957, 9.231, 9.491], [11.729, 7.486, 0.098], [0.204, 1.877, 9.28], [2.373, 2.888, 9.024], [4.584, 10.759, 8.62], [12.1, 9.124, 9.644], [8.93, 3.544, 8.28], [12.79, 5.525, 0.909], [8.292, 10.682, 4.399], [9.103, 0.868, 0.944], [12.888, 13.009, 8.593], [6.095, 9.919, 5.0], [10.667, 2.844, 4.971], [11.3, 3.515, 10.664], [3.664, 4.791, 1.282], [4.972, 11.451, 6.394], [7.5, 12.093, 8.732], [3.265, 11.822, 3.384], [0.584, 5.854, 1.279], [12.494, 3.398, 14.321], [3.684, 5.859, 9.394], [14.121, 1.577, 6.98], [12.225, 7.332, 12.324], [10.969, 3.57, 2.787], [3.602, 13.128, 13.984], [13.618, 3.316, 10.893], [9.772, 14.023, 2.775], [2.999, 6.83, 3.406], [10.657, 5.675, 9.981], [0.78, 12.97, 1.117], [6.217, 13.926, 2.374]], "Te": [[12.575, 1.902, 1.838], [10.279, 10.843, 6.076], [14.207, 2.098, 13.024], [8.648, 11.292, 0.516], [12.976, 13.062, 0.26], [12.002, 6.969, 8.269], [10.093, 0.554, 13.15], [0.181, 13.984, 10.136], [1.036, 8.093, 2.379], [4.592, 4.101, 5.428], [1.807, 1.366, 5.792], [6.343, 7.554, 5.888], [11.87, 12.61, 2.768], [13.411, 10.594, 8.052], [9.211, 4.621, 6.007], [13.135, 13.921, 6.275], [8.72, 4.366, 13.813], [5.281, 2.97, 0.873], [9.47, 0.643, 5.032], [12.805, 3.548, 6.148], [3.153, 1.019, 13.138], [5.393, 0.679, 4.272], [1.806, 4.445, 3.109], [9.78, 9.837, 10.161], [0.788, 11.536, 3.19], [2.148, 5.308, 13.891], [2.029, 0.528, 1.88], [6.658, 13.326, 6.682], [1.692, 10.47, 11.069], [4.7, 9.771, 2.889], [7.082, 3.872, 2.831], [14.133, 5.835, 11.455]]}}, "run_times": ["melt and quench on a learned NEP in LAMMPS, and an anneal on PET-MAD-S 1.6, 6 runs (100 atoms): 1,128 to 1,190 s each on 4 vCPUs (AMD EPYC).", "r²SCAN+rVV10 relaxation in VASP, 6 runs (100 atoms): 610 to 2,822 s each on 16 vCPUs (AMD EPYC, Intel Xeon).", "r²SCAN response to a field in VASP, 4 runs (100 atoms): 1,530 to 2,798 s each on 16 vCPUs (AMD EPYC, Intel Xeon).", "r²SCAN+rVV10 force constants in VASP, 4 runs (100 atoms): 706 to 1,158 s each on 16 vCPUs (AMD EPYC, Intel Xeon).", "r²SCAN+rVV10 elastic constants in VASP, with no result: 1,717 s on 16 vCPUs (AMD EPYC).", "HSE06 levels in VASP, 4 runs (100 atoms): 115 to 168 s each on 16 vCPUs (AMD EPYC).", "r²SCAN optical spectrum in VASP, 4 runs (100 atoms): 354 to 994 s each on 16 vCPUs (AMD EPYC, Intel Xeon).", "r²SCAN+rVV10 elastic constants in VASP, 5 runs (100 atoms): 1,008 to 4,861 s each on 16 vCPUs (AMD EPYC, Intel Xeon)."]}